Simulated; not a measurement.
{"formula": "Dy3Fe2Si3", "space_group": "Cmcm", "property": "altermagnetism and spin splitting", "method": {"name": "r²SCAN", "program": "our DFT code", "known_error": "Its classing of a given order agreed with a second analysis for all 137 antiferromagnets in our tests, so it is as sure as the calculated order and structure."}, "notes": ["In the calculated order, spins are opposed in half of the Fe–Fe pairs at 3.18 Å and in all at 4.13 Å. The real crystal's pattern can be another.", "The class leaves out the moments of the 4f electrons that are held in the core, and so holds only while those have no order of their own.", "The remaining notes are on the crystal's structure and ground state.", "Dy is calculated as trivalent, with its 4f electrons held in the core, so their moment and levels are left out. Its PAW file is pslibrary's, regenerated with an added f projector that was set by agreement with VASP.", "r²SCAN puts the magnetic metals Cr, Fe and Co too low in energy beside many of their compounds, so one that has been made can seem unstable, most of all where that element is among its competing phases.", "r²SCAN can give a metal moments that are too large, or that the real one lacks, and can choose the wrong order."], "caution": "The crystal's structure or ground state is in some doubt; see the notes after the results.", "structure": {"cell": {"a": 4.134, "b": 10.493, "c": 13.792}, "sites": [["Dy", "4c", 0, 0.1332, 0.25], ["Dy", "8f", 0, 0.4185, 0.1125], ["Fe", "8f", 0, 0.2858, 0.5833], ["Si", "4c", 0, 0.8263, 0.25], ["Si", "8f", 0, 0.1194, 0.0399]], "relaxed_in": "r²SCAN", "starting_structure": "a calculated one from the Materials Project"}, "values": {"is_altermagnet_without_4f_moments": false, "largest_spin_moment_within_a_sphere_without_4f_moments_μB": 2.4, "best_other_order_less_best_altermagnet_meV_per_magnetic_atom": -58}, "ground_state": {"method": "r²SCAN", "program": "our DFT code", "energy_above_hull_meV_per_atom": 34, "magnetic_order_without_4f_moments": "antiferromagnetic"}, "notes_on_the_results": {"notes": ["It isn't an altermagnet, since a translation takes one spin's atoms to the other's, which makes the two spins' bands the same at every k-point. Of the orders that were searched, the best altermagnet lies 58 meV per Fe higher. That compares the best order of each sort on the structure and k-points of the search's rougher runs, and so leaves out what each gains by relaxing.", "The remaining notes are on the crystal's structure and ground state.", "In its magnetic order, a distortion shifts atoms by up to 0.02 Å, which is averaged out in the structure that is given."]}}